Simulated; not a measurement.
{"formula": "RuO2", "space_group": "P4_2/mnm", "property": "effective masses", "method": {"name": "HSE06 without spin–orbit coupling or phonons, as the bare bands' conductivity masses, averaged over each edge's carriers at 300 K", "program": "dft"}, "notes": ["The remaining notes are on the crystal's structure and ground state.", "Without a U, r²SCAN can turn an insulating oxide or halide with moments into a metal.", "r²SCAN can give a metal moments that are too large, or that the real one lacks, and can choose the wrong order."], "caution": "Some of these results are doubtful; see the notes after them.", "values": {"electron_mass_mₑ": 0.58, "electron_mass_in_the_lightest_direction_mₑ": 0.43, "electron_mass_in_the_heaviest_direction_mₑ": 0.7, "electron_density_of_states_mass_mₑ": 2.0, "effective_density_of_conduction_states_at_300_K_per_cm3": 7e+19, "hole_mass_mₑ": 1.5, "hole_mass_in_the_lightest_direction_mₑ": 1.4, "hole_mass_in_the_heaviest_direction_mₑ": 1.6, "hole_density_of_states_mass_mₑ": 1.5, "effective_density_of_valence_states_at_300_K_per_cm3": 4.8e+19}, "structure": {"cell": {"a": 4.497, "c": 3.11}, "sites": [["Ru", "2a", 0, 0, 0], ["O", "4f", 0.3045, 0.3045, 0]], "relaxed_in": "r²SCAN", "starting_structure": "a measured one from the Crystallography Open Database"}, "ground_state": {"method": "r²SCAN", "program": "dft", "energy_above_hull_meV_per_atom": 0, "magnetic_order": "antiferromagnetic"}, "notes_on_the_results": {"notes": ["Electrons at 300 K, from the DFT code's levels in HSE06, without spin–orbit coupling, which isn't set up here for magnets. The sums are on a k-mesh of 14,784 points, which is filled where there are carriers. HSE06's levels were found at 259 distinct points, and give a gap of 0.61 eV. The electrons lie in one valley at Γ.", "Over all their valleys, the conductivity mass is 0.70 mₑ in the ab plane and 0.43 along c, with a harmonic mean of 0.58. The density-of-states mass is 1.98 mₑ, and so the complexity factor is 6.3, which is that mass over the conductivity mass's harmonic mean in all three directions, both unrounded, to the power 3/2. Among the calculated states within 0.1 eV of the edge, the next band of its spin lies at least 1.98 eV higher at the same wavevector.", "The two spins' bands are images of each other, and valleys are counted in one spin. In these bands the largest site moment is 1.07 μB, against r²SCAN's 0.75 μB. The masses are averaged over any magnetic domains, with the moments held in their order, which a real crystal may have lost at 300 K.", "Holes at 300 K, from the DFT code's levels in HSE06, without spin–orbit coupling, which isn't set up here for magnets. The sums are on a k-mesh of 5,280 points, which is filled where there are carriers. HSE06's levels were found at 169 distinct points, and give a gap of 0.61 eV. The holes lie in one valley at M. Another maximum is 0.15 eV further from the gap, in one valley at Z.", "Over all their valleys, the conductivity mass is 1.56 mₑ in the ab plane and 1.43 along c, with a harmonic mean of 1.51. The density-of-states mass is 1.54 mₑ, and so the complexity factor is 1.0, which is that mass over the conductivity mass's harmonic mean in all three directions, both unrounded, to the power 3/2. Among the calculated states within 0.1 eV of the edge and the valleys within 0.2 eV, the next band of its spin lies at least 0.80 eV lower at the same wavevector.", "HSE06 can misplace one valley against another by 0.1 eV. The assured values, the least that are left with any one moved that far, though none beyond 0.2 eV is moved towards the edge, are 1.54 mₑ for the density-of-states mass and 1.0 for the complexity factor. With such a move either way, of the farther valleys too, or with none, the conductivity mass is estimated at 1.42 to 1.44 mₑ in whichever direction is then lightest, and 1.45 to 1.57 in the heaviest.", "HSE06 can hold up moments and open a false gap in a compound of a 4d or 5d metal that is really a metal, as many ruthenates and molybdates are.", "The remaining notes are on the crystal's structure and ground state.", "The ground state leaves out spin–orbit coupling, which is strong on Ru, and can change or remove the moments, and with them the order and any gap."], "on_the_method": {"known_error": "We have no test on magnets or on so narrow a gap, and in our tests on 15 crystals without moments and with gaps over 1 eV, HSE06's electron masses were typically 10% from the measured ones, while holes' are less sure."}}, "run_times": {"this_property": ["HSE06 single point with band energies, 33 runs (6 atoms, 250 k-points, spin-polarised): from 63 s (bands at 8 k-points) to 9.7 min (bands at 25 k-points) on 16 vCPUs, summing to 2.8 h.", "PBEsol+U single point, 6 runs (6 atoms, 54 k-points, spin-polarised): 4 to 6 s each on 4 vCPUs (Intel Xeon), summing to 30 s.", "PBEsol+U search for the lowest filling of the orbitals (6 atoms, 54 k-points, spin-polarised, light settings): 13 s on 4 vCPUs (Intel Xeon).", "Together these used 45 vCPU-hours."]}}